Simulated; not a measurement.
{"formula": "CaZnCo2F8", "space_group": "Cmmm", "property": "refractive index and optical absorption", "method": {"name": "r²SCAN+U by independent particles, moved to HSE06's gap, without excitons, local fields, phonons or spin–orbit coupling", "program": "dft", "known_error": "We have no test on magnets, and in our tests on 54 other crystals with direct gaps over 1.2 eV, it missed the refractive index measured below the gap by 3% on average."}, "notes": ["In a magnet one shift for all transitions is crude, and those within an ion's own shell, which colour many such crystals, are missing.", "The onsets share the error of HSE06's gap. In our tests on 44 magnetic insulators of 3d metals, HSE06 missed the measured gap, mostly an edge of absorption, by 0.7 eV on average, and was usually too wide.", "The remaining notes are on the crystal's structure and ground state.", "In our tests on five chlorides and bromides, the gap in r²SCAN with a U was up to 1.5 eV too narrow. We have tested no fluoride, whose gap may be several eV too narrow.", "r²SCAN+U can choose the wrong magnetic order, or give one to a crystal that really has none."], "values": {"refractive_index_at_long_wavelengths": 1.5, "electronic_permittivity": 2.25, "refractive_index_at_589_nm": 1.51, "refractive_index_at_589_nm_by_polarisation": {"along a": 1.51, "along b": 1.5, "along c": 1.53}, "birefringence_at_long_wavelengths": 0.025, "birefringence_at_589_nm": 0.026, "abbe_number": 76, "onset_of_direct_absorption_at_1_per_μm_eV": 6.58, "onset_above_band_gap_eV": 1.42, "onset_of_direct_absorption_at_10_per_μm_eV": 7.12, "direct_absorption_at_589_nm_per_μm": 0, "efficiency_of_an_ideal_solar_cell_0.5_μm_thick_by_direct_absorption_percent": 0.0}, "structure": {"cell": {"a": 6.764, "b": 6.857, "c": 6.523}, "sites": [["Ca", "2a", 0, 0, 0], ["Zn", "2d", 0, 0, 0.5], ["Co", "4l", 0, 0.5, 0.2588], ["F", "4i", 0, 0.3212, 0], ["F", "4j", 0, 0.3027, 0.5], ["F", "8o", 0.2025, 0, 0.2707]], "relaxed_in": "r²SCAN+U (U = 2.3 eV on Co)", "starting_structure": "a calculated one from the Alexandria database"}, "ground_state": {"method": "r²SCAN+U", "program": "dft", "energy_above_hull_meV_per_atom": 37, "magnetic_order": "antiferromagnetic"}, "notes_on_the_results": {"notes": ["Every transition is moved up by 1.14 eV, which makes the least direct gap 5.16 eV, as in HSE06. That is also its band gap.", "The transition across r²SCAN+U's least direct gap is forbidden or nearly so: its Kane energy 2|p|²/m is under 0.01 eV. The first transition at that point whose mean Kane energy is 1 eV or more lies 2.84 eV higher.", "Direct absorption that is under 1 per μm, but can still matter in a thick piece, begins at the least direct gap of 5.16 eV.", "Some polarisation reaches 1 per μm at 6.09 eV, and each has done so by 6.44 eV. But they don't all reach it at once until 6.61 eV. By axis, it is first reached at 6.10 eV along a, 6.43 eV along b and 6.09 eV along c.", "Up to 12 eV, the mean ε₂, smoothed, has a peak of 1.5 at 10.0 eV."]}, "run_times": {"this_property": ["HSE06 single point with band energies (24 atoms, 16 k-points, bands at 2 k-points, spin-polarised): 44 s on 16 vCPUs (AMD EPYC).", "r²SCAN+U single point with independent-particle optics, 2 runs (24 atoms, 128 k-points, spin-polarised): 43 s (1 k-point for the optics, 70 empty bands) and 15 min (98 empty bands) on 16 vCPUs (AMD EPYC).", "Together these used 4.5 vCPU-hours."]}}